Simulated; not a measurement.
{"formula": "RbI3", "space_group": "Pnma", "property": "electronic permittivity and Born charges", "method": {"name": "HSE06 perturbation theory, with the ions held, on the structure from r²SCAN+rVV10", "program": "dft", "known_error": "In our tests of HSE06 on 19 crystals without moments, the electronic permittivity was typically 2% from the measured one, and at worst 35% too low."}, "notes": ["The indices and the reflectance, at normal incidence, hold well below the gap and above the vibrations, and the polarisability is by Clausius and Mossotti's relation. A single permittivity is a mean over directions, and the single index and the reflectance follow from the mean electronic permittivity. The principal indices are listed lowest first, and the birefringence is their spread.", "Tensors have x along a and y in the plane of a and b, and a Born tensor is that of the atom at its site's listed position, with a row for each direction of the field. An element's sites are numbered in the structure's order.", "The structure's stability wasn't tested in HSE06.", "The values leave out spin–orbit coupling.", "The remaining notes are on the crystal's structure and ground state.", "The gap of a halide in r²SCAN+rVV10 is typically 25 to 35% too narrow, by our tests.", "With spin–orbit coupling a gap in r²SCAN+rVV10 is usually too narrow, so it needn't be nearer the real one than the gap without."], "values": {"electronic_permittivity": 4.4, "refractive_index": 2.1, "principal_refractive_indices": [1.741, 2.167, 2.341], "birefringence": 0.601, "reflectance_below_the_gap": 0.126, "electronic_polarisability_Å3_per_formula_unit": 21.7, "electronic_permittivity_tensor": [[5.48, 0, 0], [0, 3.03, 0], [0, 0, 4.7]], "born_charges_e": [{"site": "Rb", "mean": 1.33, "tensor": [[1.35, 0, -0.67], [0, 1.34, 0], [0.34, 0, 1.32]]}, {"site": "I1", "mean": 0.92, "tensor": [[1.73, 0, -2.29], [0, -0.34, 0], [-2.36, 0, 1.36]]}, {"site": "I2", "mean": -1.36, "tensor": [[-1.98, 0, 0.75], [0, -0.58, 0], [1.03, 0, -1.51]]}, {"site": "I3", "mean": -0.89, "tensor": [[-1.1, 0, -0.49], [0, -0.42, 0], [-0.45, 0, -1.17]]}]}, "structure": {"cell": {"a": 10.742, "b": 6.556, "c": 9.73}, "sites": [["Rb", "4c", 0.1695, 0.25, 0.0272], ["I", "4c", 0.1253, 0.25, 0.5443], ["I", "4c", 0.3428, 0.25, 0.3468], ["I", "4c", 0.4228, 0.25, 0.7625]], "relaxed_in": "r²SCAN+rVV10", "starting_structure": "a calculated one from the Materials Project"}, "ground_state": {"method": "r²SCAN+rVV10", "program": "dft", "energy_above_hull_meV_per_atom": 0, "magnetic_order": "none"}, "run_times": {"this_property": ["HSE06 single point (16 atoms, 12 k-points): 59 s on 16 vCPUs (Intel Xeon).", "HSE06 DFPT permittivity and Born charges with their ground state (16 atoms, 12 k-points, further k-points of its own for the field's response): 2.5 min on 32 vCPUs (Intel Xeon).", "Together these used 96 vCPU-minutes."]}}